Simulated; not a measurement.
{"formula": "Sn2TeS3", "space_group": "C2/m", "property": "point defect", "of": {"defect": "Al on Sn's site", "site": ["Sn", "4i", 0.2509, 0, 0.4963]}, "method": {"name": "HSE06 supercell at one k-point, with the atoms held where r²SCAN+rVV10 left them after a search in PBEsol, and corrected for its size", "program": "VASP 6.6.1, with our DFT code for the band gap and the permittivities, and pydefect 0.10.1 for the correction"}, "notes": ["Charges from +1 to −1 were calculated, in a supercell of 48 atoms whose images lie 11.8 Å apart. There, at one mean-value k-point, away from Γ, VASP relaxed twelve defect structures with PBEsol, and then, with r²SCAN+rVV10, the best at each charge that the defect held. A relaxation stops, often at its first step in the second functional, once it is predicted to gain under 4 meV more in the first or 8 meV in the second, and that gain is counted. One that runs out of steps may have up to 50 meV left. The size correction (after Kumagai and Oba) uses a static permittivity of 8 to 20 by axis. Of two sites it is on the one that is lowest at a charge of −1, by 0.02 eV in PBEsol. Its other charges were started only there, and on another site its levels may differ.", "VASP then ran HSE06 on three of the defect's structures and on the perfect cell, with the atoms held. Those are the states that were stable in r²SCAN or might become so, and the hybrid hasn't tested any other charge. The valence-band top is the perfect cell's highest level, moved by r²SCAN's step from its k-point to the true top, and the gap of 1.1 eV is HSE06's by our DFT code. These values leave out spin–orbit coupling, which hardly changes the ground state's gap.", "Only the nearest neighbours are listed, so longer bonds may be left out.", "The remaining notes are on the crystal's structure and ground state.", "Without spin–orbit coupling, a narrow gap in r²SCAN+rVV10 of a compound of Sb, Te, Hg or Tl can be too wide as well as too narrow."], "caution": "Some of these results are doubtful; see the notes after them.", "values": {"host_band_gap_eV": 1.06, "stable_charges": [0, -1], "transition_levels": [{"charges": "0/-1", "above_valence_band_eV": 0.3, "below_conduction_band_eV": 0.75}]}, "structure": {"cell": {"a": 12.514, "b": 7.539, "c": 9.026, "beta": 133.59}, "sites": [["Sn", "4g", 0, 0.2456, 0], ["Sn", "4i", 0.2509, 0, 0.4963], ["Te", "4i", 0.4339, 0, 0.1658], ["S", "4i", 0.0287, 0, 0.8306], ["S", "8j", 0.2196, 0.2469, 0.6673]], "relaxed_in": "r²SCAN+rVV10", "starting_structure": "a calculated one from the Open Quantum Materials Database"}, "ground_state": {"method": "r²SCAN+rVV10", "program": "our DFT code", "energy_above_hull_meV_per_atom": 40, "magnetic_order": "none"}, "notes_on_the_results": {"notes": ["As the Fermi level rises through the gap, the defect's charge goes from 0 to −1. (0/−1) lies 0.30 eV above the valence-band top and 0.75 eV below the conduction-band bottom. No positive state was found to be stable in the gap (though the crossing (+1/0) lies only 0.01 eV inside the valence band).", "Counting from the valence-band top, the study from r²SCAN+rVV10's energies, in the same gap, has (0/−1) at 0.40 eV.", "At a charge of −1, it has 5 S at 2.45 to 2.48 Å and 1 Te at 2.88 Å, where Sn had 5 S at 2.60 Å and 1 Te at 2.88 Å. At a charge of 0, with one unpaired electron and 59% of the atoms' spin on one Te, it has 5 S at 2.37 to 2.45 Å, where Sn had 5 S at 2.60 Å and 1 Te at 2.88 Å (of which 1 Te is now 3.25 Å away), and lies 0.3 Å off the site.", "Not every starting structure settled in the search for a distortion that traps a hole at a charge of −1, so a lower state at a charge of 0 may have been missed.", "The remaining notes are on the crystal's structure and ground state.", "The crystal's relaxation moved far from the starting structure.", "The crystal's relaxation began in space group P-1 with 12 atoms in the primitive cell, and ended within 0.03 Å of the higher symmetry of space group C2/m."], "on_the_method": {"known_error": "Only two deep acceptors' levels were checked, which were 0.06 and 0.13 eV deeper than measured."}}, "run_times": {"this_property": ["Our DFT code, r²SCAN single point (12 atoms, 36 k-points): 10 s on 4 vCPUs (AMD EPYC).", "Our DFT code, r²SCAN single point (12 atoms, 5×5×5 k-mesh): 8 s on 16 vCPUs (AMD EPYC).", "Our DFT code, r²SCAN single point with band energies, 2 runs (12 atoms, 80 k-points): 12 s (bands at 53 k-points) and 18 s (bands at 247 k-points) on 16 vCPUs (AMD EPYC).", "Our DFT code, r²SCAN single point with band energies (12 atoms, 4×4×4 k-mesh, bands at 4 k-points): 14 s on 4 vCPUs (AMD EPYC).", "Our DFT code, HSE06 single point with band energies (12 atoms, 4×4×4 k-mesh, bands at 4 k-points): 2.6 min on 32 vCPUs (Intel Xeon).", "Our DFT code, r²SCAN DFPT Γ-point phonons, permittivity and Born charges with their ground state (12 atoms, 80 k-points, further k-points of its own for the field's response): 73 s on 16 vCPUs (AMD EPYC).", "pydefect, finite-size charge corrections, 14 runs: 2 to 3 s each on 4 vCPUs, summing to 32 s.", "Its runs, timed or not, include those on the perfect crystal, and the semilocal search for the defect's structures."]}}